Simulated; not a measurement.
{"formula": "WSb3(PO4)6", "space_group": "R3", "property": "effective masses", "method": {"name": "r²SCAN+U without spin–orbit coupling or phonons, as the bare bands' conductivity masses, averaged over each edge's carriers at 300 K", "program": "The DFT code and BoltzTraP2 26.3.1"}, "notes": ["A carrier's mass is the harmonic mean over directions.", "The distance to the next band is the least at one k-point, among the states within 0.1 eV of the edge.", "A density-of-states mass is that of one band with both spins which would hold as many carriers.", "The moments are held in their order, which a real crystal may have lost at 300 K. Another order, even of nearly the same energy, can halve or double a heavy mass.", "These masses can depend strongly on the U, and with the same U two codes differed by a quarter in one of our tests. Real carriers in such a crystal may hop as small polarons, which are left out.", "Coordinates of k are in the reciprocal axes of the conventional cell.", "The remaining notes are on the crystal's structure and ground state.", "r²SCAN+U can choose the wrong magnetic order, or give one to a crystal that really has none."], "caution": "Some of these results are doubtful; see the notes after them.", "values": {"electron_mass_mₑ": 2.6, "electron_masses_by_direction_mₑ": {"in the ab plane": 2.7, "along c": 2.5}, "electron_density_of_states_mass_mₑ": 1.4, "effective_density_of_conduction_states_at_300_K_per_cm3": 4.2e+19, "conduction_bottom_at": "zone-boundary point k = (0, 0, 1.5)", "distance_to_the_next_conduction_band_of_its_spin_eV": 0.53, "distance_to_the_conduction_bottom_of_the_other_spin_eV": 0.53, "hole_mass_mₑ": 10, "hole_masses_by_direction_mₑ": {"in the ab plane": 9.6, "along c": 13}, "hole_density_of_states_mass_mₑ": 8.4, "effective_density_of_valence_states_at_300_K_per_cm3": 6.1e+20, "valence_top_at": "zone-boundary point k = (0.5, 0, 0.5)", "distance_to_the_next_valence_band_of_its_spin_eV": 0.7, "distance_to_the_valence_top_of_the_other_spin_eV": 0.77}, "structure": {"cell": {"a": 8.549, "c": 22.834}, "sites": [["W", "3a", 0, 0, 0.0006], ["Sb", "3a", 0, 0, 0.2083], ["Sb", "3a", 0, 0, 0.4939], ["Sb", "3a", 0, 0, 0.7075], ["P", "9b", 0.0131, 0.2836, 0.1037], ["P", "9b", 0.039, 0.6699, 0.2661], ["O", "9b", 0.0069, 0.1873, 0.4364], ["O", "9b", 0.0488, 0.8074, 0.5424], ["O", "9b", 0.0506, 0.2092, 0.1604], ["O", "9b", 0.0678, 0.2031, 0.0508], ["O", "9b", 0.0793, 0.5143, 0.4308], ["O", "9b", 0.1717, 0.7123, 0.9233], ["O", "9b", 0.179, 0.7175, 0.6224], ["O", "9b", 0.1827, 0.7501, 0.3124]], "relaxed_in": "r²SCAN+U (U = 3 eV on W)", "starting_structure": "a calculated one from the Alexandria database"}, "ground_state": {"method": "r²SCAN+U", "program": "dft", "energy_above_hull_meV_per_atom": 45, "magnetic_order": "ferromagnetic", "kind_of_order_is_decided_in_this_method": false}, "notes_on_the_results": {"notes": ["The gap of these bands, 0.49 eV, is well under HSE06's, 1.14, so their edges may be other states than the real ones, or have other shapes.", "The remaining notes are on the crystal's structure and ground state.", "Started from a learned potential's guess instead, DFT relaxes the crystal into another form, with space group P1 and 13.77 Å³ per atom, which is 23 meV per atom lower, and which the energy above the hull doesn't count.", "The magnetic order is undecided, since the lowest states are too close to rank with confidence. The spins lie 8.5 Å or more apart and hardly couple, so they would be paramagnetic at all but the lowest temperatures.", "The gap depends on the order: in r²SCAN+U and on the same k-points, another state, with opposed spins and no net moment, has a gap that is 0.07 eV wider.", "Where a spin is spread over several atoms, as here, the gap in r²SCAN+U was mostly from a tenth to nearly all of HSE06's in our tests."], "on_the_method": {"known_error": "We have no test on magnets or on bands as narrow as its holes', whose masses depend strongly on the functional and the U, and whose real carriers often hop as small polarons."}}, "run_times": {"this_property": ["r²SCAN+U single point with band energies, 4 runs (34 atoms, 108 k-points, spin-polarised): from 41 s (bands at 23 k-points) to 5.2 min (bands at 320 k-points) on 16 vCPUs (AMD EPYC), summing to 12 min.", "BoltzTraP2, band interpolation and Boltzmann transport (34 atoms, 2 bands, 167 irreducible k-points): 3 s on 4 vCPUs (AMD EPYC).", "Together these used 3.3 vCPU-hours."]}}